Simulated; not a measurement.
{"formula": "SrGeO3", "space_group": "P2_1/c", "property": "band gap", "method": {"name": "HSE06, without phonons or spin–orbit coupling, but for the values that name the coupling", "program": "dft", "known_error": "In our tests on crystals other than halides to which it gave 4 to 6 eV, HSE06 missed 14 measured band gaps by 0.4 eV on average, nearly always too narrow, and 28 edges of absorption by as much, either way."}, "caution": "The crystal's structure or ground state is in some doubt; see the notes after the results.", "values": {"band_gap_eV": 5.19, "gap_type": "direct", "valence_top_at": "Γ", "conduction_bottom_at": "Γ", "least_direct_gap_eV": 5.19, "band_gap_with_spin_orbit_eV": 5.19}, "measured": ["Measured on SrGeO3 (cubic perovskite, Pm-3m): band gap 2.7 eV.", "Measured on SrGeO3 (cubic perovskite, Pm-3m): smallest direct gap 3.5 eV."], "structure": {"cell": {"a": 5.76, "b": 7.139, "c": 8.51, "beta": 122.1}, "sites": [["Sr", "4e", 0.1203, 0.0724, 0.3681], ["Ge", "4e", 0.3776, 0.581, 0.5852], ["O", "4e", 0.1057, 0.7317, 0.4599], ["O", "4e", 0.3066, 0.1094, 0.917], ["O", "4e", 0.4721, 0.5191, 0.805]], "relaxed_in": "r²SCAN", "starting_structure": "a calculated one from the Open Quantum Materials Database"}, "ground_state": {"method": "r²SCAN", "program": "dft", "energy_above_hull_meV_per_atom": 91, "band_gap_eV": 4.09, "magnetic_order": "none"}, "notes_on_the_results": {"notes": ["Spin–orbit coupling doesn't change the gap in r²SCAN on this structure, and so is taken not to change HSE06's.", "The remaining notes are on the crystal's structure and ground state.", "The crystal lies 91 meV per atom above another structure of this formula, a measured one (COD 1530475) in space group P-1."]}, "run_times": {"this_property": ["HSE06 single point with band energies (20 atoms, 24 k-points, bands at 6 k-points): 18 s on 16 vCPUs (AMD EPYC).", "r²SCAN+SOC single point with band energies (20 atoms, 36 k-points, with a search for the band edges over many further k-points): 10 s on 16 vCPUs (AMD EPYC).", "Together these used 7.5 vCPU-minutes.", "Of these, the runs added for a study of the band edges with spin–orbit coupling (methods run: r²SCAN+SOC) used 2.7 vCPU-minutes.", "A calculation may also rest on runs that weren't added for it."]}}